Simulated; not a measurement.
{"formula": "Li2Pt3B", "space_group": "P4_332", "property": "sound speeds, the Debye temperature, and rough estimates of the thermal conductivity", "method": {"name": "Christoffel's equation for sound, starting from the crystal as relaxed in revPBE", "program": "dft", "in_general": "The elastic constants, from strained cells in the ground state's own method, give the speeds and the Debye temperature. Cahill's model gives the conductivity of a glass, and Slack's formula a rough one for the crystal, with no scattering calculated and the anharmonicity guessed from Poisson's ratio. In our test on 51 measured crystals, with r²SCAN's elastic constants, Slack's was typically off by a factor of 2.6, either way. The ground state's own program gives the stresses. Our own scripts fit the elastic constants to them, and apply the published formulas."}, "values": {"longitudinal_sound_speed_of_a_polycrystal_in_km/s": null, "shear_sound_speed_of_a_polycrystal_in_km/s": null, "Debye_mean_of_the_sound_speeds_in_km/s": null, "highest_sound_speed_in_any_direction_in_km/s": null, "lowest_sound_speed_in_any_direction_in_km/s": null, "acoustic_impedance_of_a_polycrystal_in_MRayl": null, "Debye_temperature_from_the_elastic_constants_in_K": null, "least_lattice_thermal_conductivity_at_300_K_by_Cahill's_model_in_W/(m_K)": null, "lattice_thermal_conductivity_at_300_K_by_Slack's_formula_in_W/(m_K)": null}, "structure": {"cell": {"a": 6.868}, "sites": [["Li", "8c", 0.4457, 0.4457, 0.4457], ["Pt", "12d", 0.125, 0.6895, 0.5605], ["B", "4a", 0.125, 0.125, 0.125]], "relaxed_in": "revPBE", "starting_structure": "a measured one from the Crystallography Open Database"}, "notes_on_the_results": {"notes": ["Sound, from the elastic constants by the DFT code's revPBE: not settled. Two cells with opposite strains lie on average 5.00 meV per atom lower than they would if their stress were linear in the strain, so the stresses give no reliable elastic constants. That happens where a strain of that size tips the atoms towards another arrangement."]}, "run_times": {"this_calculation": ["revPBE relaxation in a fixed cell for the elastic constants, 3 runs (24 atoms, 10×10×10 k-mesh): from 44 s (2 steps) to 7.5 min (13 steps) on 16 vCPUs, summing to 15 min.", "revPBE single point for the elastic constants (24 atoms, 10×10×10 k-mesh): 11 s on 16 vCPUs (AMD EPYC).", "Together these used 4.2 vCPU-hours."]}}